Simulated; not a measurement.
{"formula": "BaCu2HfSe4", "space_group": "I222", "property": "spin–orbit splittings at the band edges", "method": {"name": "r²SCAN with spin–orbit coupling", "program": "dft", "known_error": "In our tests on 11 semiconductors with no atom heavier than tellurium, r²SCAN's split-off energies were typically 5% under the measured ones (in Carrier and Wei, arXiv:cond-mat/0403409), while its gaps are usually too narrow, and its spin splittings have had only one test against measurement (Sakano et al., arXiv:1205.3005)."}, "notes": ["The bands, and so the gap, were made self-consistent with spin–orbit coupling, with no atom moved.", "Coordinates of k are in the reciprocal axes of the conventional cell.", "The remaining notes are on the crystal's structure and ground state.", "r²SCAN+rVV10 puts Cu's and Ag's filled d levels too high, so such a compound's gap is typically 0.6 to 1.1 eV too narrow, and can close."], "structure": {"cell": {"a": 6.388, "b": 7.748, "c": 8.528}, "sites": [["Ba", "2a", 0, 0, 0], ["Cu", "4j", 0, 0.5, 0.1436], ["Hf", "2c", 0, 0, 0.5], ["Se", "8k", 0.222, 0.186, 0.3231]], "relaxed_in": "r²SCAN+rVV10", "starting_structure": "a calculated one from the Alexandria database"}, "values": {"r²SCAN_gap_without_the_coupling_eV": 1.4, "r²SCAN_gap_with_the_coupling_eV": 1.35, "valence_top_at": "zone-boundary point k = (0, 0, 1)", "conduction_bottom_at": "near k = (0.7, 0, 0)", "valence_spin_splitting_meV": 0, "valence_spin_splitting_coefficient_α_eV_Å": "under 0.05", "conduction_spin_splitting_meV": 84}, "ground_state": {"method": "r²SCAN+rVV10", "program": "dft", "energy_above_hull_meV_per_atom": 127, "magnetic_order": "none"}, "notes_on_the_results": {"notes": ["Without the coupling, neither edge is a threefold level that lies clear of the other bands, so no split-off energy is given.", "Spins at the valence edge: the band's two branches lie within 1 meV of each other. Near the zone-boundary point k = (0, 0, 1) they have no splitting that is linear in k, or one with a coefficient under 0.05 eV Å. The fit gives about 0.023, which is too small to be resolved here.", "Spins at the conduction edge: the band's two branches lie 84 meV apart, with their spins along [1 0 0]. The edge is a valley away from the k-points at which time reversal makes them meet, so it has no linear coefficient. Of such points the band comes nearest to the edge at the zone-boundary point k = (0, 0.5, 0.5), 190 meV higher, near which its branches part by 2αk, with α of 0.16 eV Å along [0 3 1] and next to nothing across it."]}, "run_times": {"this_property": ["r²SCAN single point, 2 runs (8 atoms): 13 s (45 k-points) and 21 s (192 k-points) on 4 vCPUs (AMD EPYC).", "r²SCAN single point with band energies, 2 runs (8 atoms, 45 k-points): 16 s (bands at 26 k-points) and 20 s (bands at 52 k-points) on 4 vCPUs (AMD EPYC).", "r²SCAN+SOC single point with band energies (8 atoms, 45 k-points, with a search for the band edges over many further k-points): 34 s on 16 vCPUs (AMD EPYC).", "Together these used 14 vCPU-minutes."]}}